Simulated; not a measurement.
{"formula": "Sc3Mg3PdPt2", "space_group": "P-62m", "property": "phonon-limited electrical resistivity", "method": {"name": "An attempt at harmonic phonons and their coupling to the electrons by linear response in r²SCAN, without spin–orbit coupling, and then at the Boltzmann equation, whose result our own script scales to the converged plasma energy", "program": "dft"}, "notes": ["Pd and Pt are ordered here on sites with like surroundings, over which a real sample may mix them at random. The resistivity is the ordered model's. Scattering by disorder is left out, and can far outweigh the phonons', so the disordered alloy's may be many times higher.", "The DFT code relaxed the crystal again in r²SCAN, where its volume is the same. Linear response gave its harmonic phonons and their coupling to the electrons, on a mesh that stands for a supercell 11 Å wide. The electrons' smearing of 0.4 eV, with which the phonons were calculated, can hide a weak charge-density wave. For the sums over the Fermi surface, the phonons and their coupling were interpolated onto a much denser mesh."], "caution": "Some of these results are doubtful; see the notes after them.", "structure": {"cell": {"a": 7.185, "c": 3.806}, "sites": [["Sc", "3f", 0.4131, 0, 0], ["Mg", "3g", 0.747, 0, 0.5], ["Pd", "1a", 0, 0, 0], ["Pt", "2d", "1/3", "2/3", 0.5]], "relaxed_in": "r²SCAN", "starting_structure": "a calculated one from the Open Quantum Materials Database"}, "values": {"resistivity_300K_microohm_cm": null}, "ground_state": {"method": "r²SCAN", "program": "dft", "energy_above_hull_meV_per_atom": 14, "magnetic_order": "none"}, "notes_on_the_results": {"notes": ["No value is given. Its Fermi surface has features that are too fine for the mesh. There were 2 runs, in which the phonons' mesh, the k-points and the Fermi surface's mesh stood for supercells of the following widths. At 11, 34 and 92 Å, the Fermi surface wasn't well resolved, and λ was 1.00. At 11, 34 and 137 Å, the same happened. No larger mesh was tried, by our limits on a calculation's memory and time.", "The run's numbers follow all the same. They may be far off.", "By the Boltzmann equation, phonons give a perfect crystal 90.9 μΩ cm at 300 K, as the inverse of its mean conductivity. It is 136 in the plane of a and b, and 54.6 along c.", "Carriers, in r²SCAN: a plasma energy of 3.19 eV, 0.98 states per eV per atom at the Fermi level, and a root mean square speed of 0.27 × 10⁶ m/s. The plasma energy is a root mean square over directions. It is 2.56 in the plane of a and b, and 4.17 along c. The density of states is averaged over much less than 0.1 eV, and a mean over that range differs from it.", "Scattering: λ = 1.00, and λ_tr = 1.00 with each collision counted by how much it turns the current. Half of λ_tr comes from phonons under 9.5 meV. The lifetime, by Drude's formula, is 5.28 fs.", "In μΩ cm, the resistivity is 1207 λ_tr over the square of the plasma energy in eV, times 0.97 for how fully 300 K excites the phonons, and times 0.79 for the rest: the current favours the states that scatter least, and the bands change within kT of the Fermi level. With only the temperature and the phonons' excitation changed, as in Ziman's formula, it rises by 0.350% per K at 300 K, and falls to 17.9 μΩ cm at 77 K, where that formula errs high. Half of the resistivity at 77 K comes from phonons under 8.5 meV.", "The mean free path, weighted by the current, is 2.25 nm. That is so short that a real crystal's resistivity would begin to saturate, below this value. A square wire 8 nm wide along c, the best of three directions at right angles, would have 59.8 μΩ cm, if its walls scatter every electron diffusely. Wires in other directions may differ: in our two tests on cubic metals, they gave up to 7% more in NiAl, and about twice as much in ReO₃.", "By Drude's formula, the resistivity is scaled from the plasma energy on the Fermi surface's mesh to the converged one. The mean free path isn't scaled, and its change with the mesh isn't given. With an eighth of the points on the mesh for the Fermi surface, the resistivity comes out within 1%, and the wire's differs by 1%. The density of states on the mesh for the Fermi surface is 18% above the converged one, so λ is probably about as much too high. The figure that is given for the states at the Fermi level is the converged one, and not the mesh's. These numbers are from the run at 11, 34 and 137 Å. At q = (0, 0, 0.5) and q = (0.5, 0, 0.5) in the reciprocal axes of the cell that is given, where a distortion would double the primitive cell, the phonons are merely interpolated, so an instability there could be missed. Plainly interpolated, some phonons would be imaginary, and only their correction on a finer mesh of k-points makes them real, so λ is rougher than usual.", "The Fermi level lies on a narrow peak, where the density of states is 26% above its mean over about 0.2 eV either way. The smeared phonons don't feel that peak, and scattering would wash it out, so λ may be too high. Spin fluctuations are left out, and if they are strong here they would add to the resistivity. Spin–orbit coupling is left out, which may matter with Pt."], "on_the_method": {"known_error": "In our tests it gave 0.35 to 1.6 times the measured resistivities of 37 compounds, and typically 0.85 times. Those runs had passed the checks that this one failed."}}, "run_times": {"this_property": ["r²SCAN single point, 2 runs (9 atoms): 7 s (96 k-points) and 27 s (637 k-points) on 4 vCPUs (Intel Xeon).", "r²SCAN relaxation (9 atoms, 270 k-points, 5 steps): 51 s on 4 vCPUs (Intel Xeon).", "r²SCAN DFPT electron–phonon coupling with its ground state, Boltzmann resistivity and Eliashberg equations, 2 runs (9 atoms, 324 k-points, 12-point q-mesh): 8.3 min (6,144-point fine k- and q-mesh) and 12 min (20,736-point fine k- and q-mesh) on 60 vCPUs (Intel Xeon).", "Together these used 20 vCPU-hours."]}}